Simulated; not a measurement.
{"formula": "Cs2PbO3", "space_group": "Cmcm", "property": "lattice thermal conductivity", "of": {"temperature_K": 300}, "method": {"name": "the phonons' Boltzmann equation by relaxation times, with three-phonon and isotope scattering, and wave-like tunnelling between branches, on forces from r²SCAN", "program": "The DFT code and phono3py 4.13, with our own scripts for the force constants", "known_error": "In our tests near 300 K, some in PBEsol, crystals that were too anharmonic for this method or had imaginary modes came out at 0.3 to 4 times the measured value."}, "notes": ["The crystal is taken as perfectly ordered, and any mixing of its elements on one kind of site, as in a solid solution, would usually lower the conductivity, and greatly if their masses differ widely.", "Wavevectors q are in the reciprocal axes of the conventional cell.", "The vibrations are calculated without spin–orbit coupling, which can shift them with such heavy atoms.", "The remaining notes are on the crystal's structure and ground state.", "The gap in r²SCAN is typically 20 to 30% too narrow, by our tests."], "caution": "Some of these results are doubtful; see the notes after them.", "values": {"conductivity_W_per_m_K": null}, "structure": {"cell": {"a": 11.377, "b": 7.846, "c": 6.087}, "sites": [["Cs", "8g", 0.1627, 0.146, 0.25], ["Pb", "4c", 0, 0.5888, 0.25], ["O", "4c", 0, 0.8489, 0.25], ["O", "8e", 0.3757, 0, 0]], "relaxed_in": "r²SCAN", "starting_structure": "a calculated one from the Materials Project"}, "ground_state": {"method": "r²SCAN", "program": "dft", "energy_above_hull_meV_per_atom": 0, "magnetic_order": "none"}, "notes_on_the_results": {"notes": ["The conductivity isn't settled, since the fitted force constants give imaginary phonons, among them one of 4i cm⁻¹ at the zone-boundary point q = (1, 0, 0) (in the Brillouin zone of Cmcm), moving the atoms mostly along c, with 92% of its kinetic energy on Cs, which may be the fit's error or a real instability.", "With the imaginary modes simply left out, phono3py gives 0.95 W/(m K) at 300 K, as a mean over directions, with principal values from 0.56 to 1.5. That is by relaxation times and tunnelling, and without four-phonon scattering. It may be far off, and counts as no value. In our test in DFT, five real crystals with modes of up to 110i cm⁻¹ came out at 0.3 to 1.9 times their measured conductivities.", "In its harmonic spectrum, by frozen waves, a mode at Γ or on the zone's boundary is too soft, beside the calculation's noise, to be sure of its frequency or that it's real.", "The remaining notes are on the crystal's structure and ground state.", "The crystal's relaxation began in space group Cmc2_1 with 12 atoms in the primitive cell, and ended within 0.03 Å of the higher symmetry of space group Cmcm."]}, "run_times": {"this_property": ["Drawing of randomly displaced supercells: 2 s on 4 vCPUs (AMD EPYC).", "r²SCAN single point, 52 runs: from 7 s (60 atoms, 4 k-points) to 20 s (60 atoms, 2×2×2 k-mesh) on 16 vCPUs, summing to 9.6 min.", "r²SCAN single point, 70 runs: from 14 s (36 atoms, 4 k-points) to 30 s (36 atoms, 2×2×2 k-mesh) on 4 vCPUs (AMD EPYC), summing to 27 min.", "r²SCAN DFPT permittivity and Born charges with their ground state (12 atoms, 72 k-points, further k-points of its own for the field's response): 18 s on 16 vCPUs (AMD EPYC).", "phono3py, harmonic phonons, after a fit of force constants to given forces (12 atoms, 770 q-points): 45 s on 16 vCPUs (AMD EPYC).", "phono3py, phonon Boltzmann transport by relaxation times with three-phonon scattering, after a fit of force constants to given forces (12 atoms, 770 q-points): 2.5 min on 16 vCPUs (AMD EPYC).", "Together these used 5.3 vCPU-hours."]}}